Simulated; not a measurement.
{"what": "The passage of one Mn atom through monolayer 1H-TaS₂ with O in place of one S of the upper face.", "series": ["Metals through monolayer 1H-TaS₂ with O in place of one S of the upper face (the metal changes)", "Mn through openings in monolayer 1H-TaS₂ (the opening changes)", "Mn through sheets with O in place of one chalcogen of the upper face (the sheet changes)"], "method": "Plane-wave PAW DFT in our DFT code, with a smooth cutoff about 540 eV, Gaussian smearing of 0.1 eV, a dipole correction and a search for lower electronic states at each minimum and top. Structures, and every value that names no other method, are from rev-vdW-DF2 on a shifted 2×2 k-mesh, at its own lattice constant. The values of r²SCAN+rVV10, RPBE are single points at those structures, and not their own minima or saddles. RPBE has no dispersion. In our tests r²SCAN+rVV10 made cells of this sheet magnetic with no guest, which is probably false and makes that method's values noisy. Each value under energies includes the change that rev-vdW-DF2 gave on a shifted 4×4 k-mesh. The periodic cell is neutral, with one guest, and the sheet free-standing, with no substrate, metal film or field. Energies are static, with no zero-point or thermal terms, and with collinear spin and no spin–orbit coupling.", "search": "The learned potential PET-MAD-S 1.6 proposed the structures: it dropped the atom on up to ten spots of each face (or of one, where they're alike) and put it at 16 random places in the sheet, all within 2.5 Å of the defect's middle, and relaxed 14 ways through, of which 3 had their minima relaxed in DFT. The minima and tops given here were then relaxed in rev-vdW-DF2, with every atom free and the cell fixed, the tops by a climbing elastic band. The atom was also dropped into the widest channel in rev-vdW-DF2 itself. The path is the lowest over all those hops, which may be joined through copies by symmetry. Hops that looked far lower than the highest weren't climbed. No path was tried on which the atom stays behind in place of one of the sheet's, so a lower route may exist.", "lab_check": "The barriers are unchecked, as we found no measured one for a metal's passage through a known opening. Against related measurements, mostly on supported sheets or bulk crystals, r²SCAN+rVV10 missed two of our marks. Taking a top under the free atom's energy plus 0.3 eV as passable, it gave 4 of 5 reported outcomes (3 of them inferred with DFT's help), but not the only one that was blocked, Au at bilayer silica. For K on graphene it gave a binding 46% (0.46 eV) stronger, and a height just over 7% lower, than those on graphite, against marks of 25% and 7%. It met our marks on 6 bond lengths in graphene's holes (1.2% off on average; 4 are EXAFS fits of N-doped carbon powders) and on adatoms' sites and magnetism (5 of 6 right, but not Co's site).", "known_errors": "The search can miss a lower path or minimum. A second one, with other random starts and twice the effort, moved 5 of 58 random cases' barriers by over 0.1 eV: one down by 0.4 eV (53%), and four up by 8 to 14%. Another learned potential led DFT to a barrier over 0.1 eV lower in 2 of 27 (by 4 to 5%), and to such a deeper minimum in 1 of 28 (by 7% of its binding). Cells about twice as large moved 10 barriers by 0.05 eV on average (1.5% of their mean, but 45% of the smallest), and their binding energies by up to 7%, though the cases that depend most on the k-mesh weren't among them. In 4 cases VASP, on the same structures, differed by up to 0.02 eV in the barrier (at most 8%) and up to 0.13 eV in the binding energy (29% of that one).", "definitions": "A minimum counts if the guest has pulled none of the sheet's atoms from its place and lies within 3.3 Å of the defect's axis, or else only where no other was found. A landing is the lowest such one that an atom dropped from that side relaxed into, which can lie within the sheet, or at which the proposed paths stopped at over 2.1 Å from the middle on that side, if the way from there has the same top. A barrier is the path's top over that landing, so it leaves out the energy to get away again afterwards. The binding energy is the free atom's and the empty sheet's, less that of the deepest minimum that counts, which needn't lie on the path. A height is over the sheet's middle plane, as that lies about the atom. The solid metal is Mn started in its antiferromagnetic γ form, which in r²SCAN+rVV10 slides to bcc.", "empty_sheet": {"cell": "Ta16O1S31", "unstrained_lattice_constant_A": 3.325, "faces_are_alike": false, "widest_straight_channel_radius_to_the_nuclei_A": 1.86, "cell_moment_muB": {"rev-vdW-DF2": 0.0, "r²SCAN+rVV10": 0.16, "RPBE": 0.0}, "work_function_of_the_upper_face_eV": 6.12, "about": "This is the lowest form that was found from starts near the plain cut. One whose atoms have hopped to other sites could be lower.", "largest_move_as_the_opening_relaxed_A": 0.2}, "free_atom_moment_muB": {"rev-vdW-DF2": 5.0, "r²SCAN+rVV10": 5.0, "RPBE": 5.0}, "outcome": "In rev-vdW-DF2 the cell's moment is 4 μB at the upper landing and 2 at the top, so the barrier assumes that the spin changes freely on the way.", "energies": {"barrier_from_above_eV": {"rev-vdW-DF2": 2.74, "r²SCAN+rVV10": 3.51, "RPBE": 2.91}, "barrier_from_below_eV": {"rev-vdW-DF2": 2.8, "r²SCAN+rVV10": 3.47, "RPBE": 3.01}, "binding_energy_eV": {"rev-vdW-DF2": 3.7, "r²SCAN+rVV10": 3.59, "RPBE": 3.11}, "top_over_the_free_atom_eV": {"rev-vdW-DF2": -0.9, "r²SCAN+rVV10": -0.12, "RPBE": -0.1}, "deepest_minimum_over_the_solid_metal_eV": {"rev-vdW-DF2": 0.24}, "top_over_the_solid_metal_eV": {"rev-vdW-DF2": 3.04}, "deepest_minimum_over_an_adatom_on_the_perfect_sheet_eV": {"rev-vdW-DF2": -0.08, "r²SCAN+rVV10": -0.24, "RPBE": -0.12}, "top_over_an_adatom_on_the_perfect_sheet_eV": {"rev-vdW-DF2": 2.72, "r²SCAN+rVV10": 3.23, "RPBE": 2.89}}, "agreement": {"barrier_from_above": "The 3 functionals span 0.77 eV (28% of rev-vdW-DF2's value), and agree on the sign.", "binding_energy": "The 3 functionals span 0.59 eV (16% of rev-vdW-DF2's value), and agree on the sign.", "top_over_the_free_atom": "The 3 functionals span 0.80 eV (89% of rev-vdW-DF2's value), and agree on the sign."}, "rates": {"about": "log₁₀ of the passages a second of an atom at the upper landing, by Arrhenius's law with an assumed, and not calculated, attempt frequency of 10¹³ per second. It leaves out getting away on the far side, and the atom's leaving by easier ways.", "at_100_C": {"rev-vdW-DF2": -24.0, "r²SCAN+rVV10": -34.4, "RPBE": -26.3, "spread_in_decades": 10.4}, "at_400_C": {"rev-vdW-DF2": -7.5, "r²SCAN+rVV10": -13.3, "RPBE": -8.8, "spread_in_decades": 5.8}}, "landing_from_above": {"height_A": 2.16, "nearest_neighbours_A": {"O": [1.93], "S": [2.25, 2.26], "Ta": [2.82, 2.82, 3.15]}, "guest_hirshfeld_moment_muB": 3.77, "guest_bader_charge_e": 1.0, "largest_move_of_a_sheet_atom_A": 0.13, "cell_moment_muB": {"rev-vdW-DF2": 4.3, "r²SCAN+rVV10": 4.82, "RPBE": 4.56}, "about_the_moments": "On the finer k-mesh rev-vdW-DF2 gives the cell 4.04 μB, so these moments, and the splitting of any levels, come partly from the coarser one.", "work_function_of_the_upper_face_eV": 5.63}, "landing_from_below": {"height_A": -2.2, "nearest_neighbours_A": {"S": [2.19, 2.19, 2.2], "Ta": [2.92, 2.93, 2.93]}, "guest_hirshfeld_moment_muB": 3.5, "guest_bader_charge_e": 0.85, "largest_move_of_a_sheet_atom_A": 0.25, "cell_moment_muB": {"rev-vdW-DF2": 4.2, "r²SCAN+rVV10": 4.99, "RPBE": 4.5}, "about_the_moments": "On the finer k-mesh rev-vdW-DF2 gives the cell 3.89 μB, so these moments, and the splitting of any levels, come partly from the coarser one.", "work_function_of_the_upper_face_eV": 6.04}, "top_of_the_path": {"height_A": -0.69, "nearest_neighbours_A": {"O": [1.98], "S": [2.19, 2.27, 2.31, 2.63], "Ta": [2.42, 2.54, 2.71]}, "guest_hirshfeld_moment_muB": 1.89, "guest_bader_charge_e": 0.72, "sheet_bonds_opened": ["O–Ta from 2.10 to 3.02 Å", "S–Ta from 2.51 to 4.03 Å"], "largest_move_of_a_sheet_atom_A": 0.9, "cell_moment_muB": {"rev-vdW-DF2": 2.06, "r²SCAN+rVV10": 1.85, "RPBE": 2.09}, "work_function_of_the_upper_face_eV": 5.82, "energy_of_bending_the_sheet_alone_eV": 3.6}, "path": {"about": "From above to below, in rev-vdW-DF2, without the finer mesh. Energies count from the landing from above, and the images' include the smearing's entropy.", "steps": [{"minimum_eV": 0.0, "height_A": 2.16, "nearest_neighbours_A": {"O": [1.93], "S": [2.25, 2.26], "Ta": [2.82, 2.82, 3.15]}}, {"hop": "not climbed, as it looked far lower than the highest"}, {"minimum_eV": 0.53, "height_A": 1.47, "nearest_neighbours_A": {"O": [1.85], "S": [2.21, 2.21], "Ta": [2.27, 3.17, 3.17]}}, {"hop": "not climbed, as it looked far lower than the highest"}, {"minimum_eV": 0.63, "height_A": 1.78, "nearest_neighbours_A": {"O": [1.81], "S": [2.32, 2.32], "Ta": [2.4, 3.14, 3.14]}}, {"hop": "climbed", "top_eV": 2.09, "images_height_A": [1.78, 1.49, 1.38, 0.37, 0.3], "images_eV": [0.63, 0.62, 0.96, 2.07, 2.07], "images_cell_moment_muB": [2.0, 1.1, 1.5, 1.2, 1.1]}, {"minimum_eV": 2.09, "height_A": 0.3, "nearest_neighbours_A": {"O": [1.98], "S": [2.23, 2.4, 2.42, 2.46], "Ta": [2.43, 2.7, 2.84]}}, {"hop": "climbed", "top_eV": 2.68, "images_height_A": [0.3, 0.41, -0.02, -0.21, -0.38], "images_eV": [2.07, 2.24, 2.54, 2.67, 2.62], "images_cell_moment_muB": [1.1, 1.4, 2.3, 1.5, 1.5]}, {"minimum_eV": 2.63, "height_A": -0.38, "nearest_neighbours_A": {"O": [1.94], "S": [2.22, 2.31, 2.38, 2.42], "Ta": [2.48, 2.52, 2.66]}}, {"hop": "climbed", "top_eV": 2.78, "images_height_A": [-0.38, -0.48, -0.69, -1.04, -1.4, -1.77, -2.01, -2.12, -2.19], "images_eV": [2.62, 2.74, 2.76, 2.39, 1.68, 1.05, 0.48, 0.12, -0.05], "images_cell_moment_muB": [1.5, 1.9, 2.1, 2.4, 2.6, 3.4, 3.9, 4.0, 3.9]}, {"minimum_eV": -0.04, "height_A": -2.19, "nearest_neighbours_A": {"S": [2.19, 2.19, 2.2], "Ta": [2.91, 2.92, 2.93]}}, {"hop": "climbed", "top_eV": 0.79, "images_height_A": [-2.19, -2.13, -2.15, -2.26, -2.43, -2.44, -2.23, -2.14, -2.2], "images_eV": [-0.05, 0.14, 0.47, 0.77, 0.56, 0.55, 0.75, 0.26, -0.06], "images_cell_moment_muB": [3.9, 4.2, 4.2, 4.0, 3.8, 3.6, 3.7, 3.8, 4.2], "its_dips_relaxed": [{"minimum_eV": 0.16, "height_A": -2.81, "nearest_neighbours_A": {"S": [2.31, 2.31, 2.31], "Ta": [2.85]}}]}, {"minimum_eV": -0.06, "height_A": -2.2, "nearest_neighbours_A": {"S": [2.19, 2.19, 2.2], "Ta": [2.92, 2.93, 2.93]}}], "crosses_this_far_from_the_axis_A": 1.6, "higher_paths_tops_eV": [3.26, 3.38]}, "structures": {"about": "Cartesian positions in Å, from rev-vdW-DF2, of the guest and of 24 of the sheet's atoms about its way.", "cell": [[13.302, 0.0, 0.0], [-6.651, 11.52, 0.0], [0.0, 0.0, 17.0]], "empty": ["Ta -1.56 0.92 -0.04", "O 0.02 -0.03 0.97", "S 0.00 0.00 -1.77", "Ta -3.33 3.86 0.03", "S -1.64 2.83 1.54", "S -1.69 2.88 -1.56", "Ta -0.03 -1.82 -0.04", "S 1.62 -2.82 1.55", "S 1.64 -2.88 -1.55", "Ta 1.55 0.95 -0.03", "S 3.25 0.01 1.54", "S 3.32 0.02 -1.54", "Ta 0.03 3.80 -0.02", "S 1.65 2.83 1.56", "S 1.69 2.87 -1.58", "Ta 3.33 -1.94 -0.01", "Ta 5.00 0.95 0.03", "Ta 3.31 3.86 0.02", "Ta -5.01 0.96 0.03", "S -3.26 0.00 1.53", "S -3.33 0.02 -1.54", "Ta -3.29 -1.94 -0.02", "S -1.62 -2.84 1.56", "S -1.64 -2.90 -1.58"], "landing_from_above": ["Mn 0.01 1.51 2.15", "Ta -1.63 0.92 -0.07", "O -0.02 -0.06 1.04", "S -0.01 0.01 -1.72", "Ta -3.32 3.86 0.01", "S -1.72 2.87 1.63", "S -1.67 2.88 -1.54", "Ta 0.03 -1.86 -0.05", "S 1.63 -2.84 1.55", "S 1.65 -2.89 -1.60", "Ta 1.63 0.89 -0.07", "S 3.28 -0.01 1.55", "S 3.35 0.01 -1.58", "Ta -0.02 3.84 0.02", "S 1.72 2.86 1.60", "S 1.68 2.89 -1.50", "Ta 3.28 -1.92 -0.03", "Ta 4.97 0.97 0.02", "Ta 3.39 3.88 0.02", "Ta -4.97 0.94 0.02", "S -3.26 -0.01 1.55", "S -3.34 0.00 -1.58", "Ta -3.33 -1.92 -0.02", "S -1.63 -2.84 1.53", "S -1.65 -2.88 -1.56"], "landing_from_below": ["Mn 1.70 -0.98 -2.31", "Ta -1.59 0.92 -0.01", "O 0.04 -0.02 0.86", "S -0.18 0.10 -1.91", "Ta -3.35 3.84 0.09", "S -1.63 2.82 1.57", "S -1.72 2.89 -1.52", "Ta -0.05 -1.84 -0.12", "S 1.61 -2.80 1.46", "S 1.64 -3.07 -1.63", "Ta 1.56 0.96 -0.12", "S 3.23 0.00 1.46", "S 3.48 0.11 -1.62", "Ta 0.01 3.80 -0.01", "S 1.64 2.80 1.54", "S 1.69 2.91 -1.60", "Ta 3.33 -1.93 -0.08", "Ta 5.06 0.99 0.06", "Ta 3.32 3.85 0.03", "Ta -5.01 0.98 0.09", "S -3.26 0.00 1.57", "S -3.36 0.04 -1.51", "Ta -3.29 -1.92 -0.01", "S -1.60 -2.82 1.53", "S -1.67 -2.92 -1.60"], "top_of_the_path": ["Mn -0.01 1.47 -0.79", "Ta -2.31 0.76 -0.51", "O 0.44 0.05 0.53", "S -0.54 -0.20 -2.11", "Ta -3.27 3.73 -0.12", "S -1.42 2.47 1.19", "S -1.51 2.92 -1.78", "Ta -0.07 -1.81 -0.22", "S 1.54 -2.78 1.52", "S 1.68 -2.82 -1.57", "Ta 2.04 1.17 0.68", "S 3.53 -0.16 1.93", "S 3.24 0.08 -1.21", "Ta 0.10 4.03 0.10", "S 1.76 3.14 1.94", "S 1.76 2.80 -1.29", "Ta 3.36 -1.96 0.13", "Ta 5.08 1.02 0.20", "Ta 3.39 3.95 0.21", "Ta -5.15 1.01 -0.09", "S -3.38 -0.07 1.40", "S -3.84 -0.17 -1.95", "Ta -3.38 -2.03 -0.15", "S -1.61 -2.74 1.44", "S -1.70 -2.97 -1.69"]}, "run_times": ["relaxation with rev-vdW-DF2 in our DFT code (3 atoms): 9 s on 8 vCPUs (AMD EPYC).", "starting structures, relaxed by the learned potential PET-MAD-S 1.6 (48 atoms): 43 s on 4 vCPUs (AMD EPYC).", "rev-vdW-DF2 relaxations in our DFT code, with searches for lower electronic states, 22 runs (48 to 49 atoms): 152 to 604 s each on 16 vCPUs (AMD EPYC, Intel Xeon).", "a search for resting places and paths, by the learned potential PET-MAD-S 1.6 (49 atoms): 892 s on 8 vCPUs (AMD EPYC).", "rev-vdW-DF2 climbing elastic band in our DFT code, with a search for lower electronic states at its top, 9 runs (49 atoms): 814 to 1,722 s each on 16 vCPUs (AMD EPYC).", "single points in our DFT code, with searches for lower electronic states, by rev-vdW-DF2, r²SCAN+rVV10, RPBE, 5 runs (1 to 49 atoms): 46 to 3,182 s each on 16 vCPUs (AMD EPYC, AMD EPYC 9755, Intel Xeon).", "single points in our DFT code, with searches for lower electronic states, by rev-vdW-DF2 (48 atoms): 177 s on 16 vCPUs (AMD EPYC).", "rev-vdW-DF2 relaxation of the solid metal in our DFT code (2 atoms): 12 s on 8 vCPUs (AMD EPYC)."]}